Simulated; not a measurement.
{"formula": "Ag6V2O5(AsO4)2", "space_group": "C2/c", "property": "elastic stiffness", "method": {"name": "r²SCAN, from the stresses under strains of about 1% with the atoms relaxed, at 0 K", "program": "dft", "known_error": "In our tests of r²SCAN on semiconductors and insulators without moments, the bulk modulus was typically 6% from the measured one (167 crystals), and the shear modulus 4%, mostly too high (57)."}, "notes": ["The constants are the independent ones, in Voigt's notation, with x along a and y in the plane of a and b.", "The first three moduli are a polycrystal's, as Hill's means of Reuss's and Voigt's bounds, and they give the sound speeds and the Debye temperature. The hydrostatic bulk modulus is a single crystal's, in the limit of zero pressure. The minimum conductivity is Cahill's estimate of what vibrations alone would carry in the same solid fully disordered, at high temperature, and isn't the crystal's.", "An elastically stable crystal can still have unstable vibrations.", "The remaining notes are on the crystal's structure and ground state.", "r²SCAN puts Cu's and Ag's filled d levels too high, so such a compound's gap is typically 0.8 to 1.5 eV too narrow, and can close."], "structure": {"cell": {"a": 18.804, "b": 5.377, "c": 12.987, "beta": 112.18}, "sites": [["Ag", "8f", 0.0014, 0.0222, 0.3887], ["Ag", "8f", 0.2002, 0.019, 0.457], ["Ag", "8f", 0.2069, 0.0181, 0.2021], ["V", "8f", 0.0912, 0.465, 0.7704], ["As", "8f", 0.1203, 0.5003, 0.5386], ["O", "4e", 0, 0.3753, 0.25], ["O", "8f", 0.0676, 0.4118, 0.1136], ["O", "8f", 0.0881, 0.3419, 0.9159], ["O", "8f", 0.1028, 0.1706, 0.7386], ["O", "8f", 0.1154, 0.1886, 0.5193], ["O", "8f", 0.1741, 0.3873, 0.3245], ["O", "8f", 0.2119, 0.4017, 0.1084]], "relaxed_in": "r²SCAN", "starting_structure": "a calculated one from the Materials Project"}, "values": {"bulk_modulus_GPa": 80.4, "shear_modulus_GPa": 17.7, "young_modulus_GPa": 49.4, "poisson_ratio": 0.4, "elastically_stable": true, "elastic_constants_GPa": {"C11": 124, "C12": 63.9, "C13": 75.8, "C22": 84.3, "C23": 68.2, "C33": 141, "C44": 12.5, "C55": 25.3, "C66": 13.5, "C15": -11.6, "C25": -1.4, "C35": -25.6, "C46": 1.3}, "density_g_per_cm3": 6.05, "hydrostatic_bulk_modulus_GPa": 75.9, "bulk_modulus_bounds_GPa": [75.9, 84.9], "shear_modulus_bounds_GPa": [15.7, 19.6], "universal_anisotropy_index": 1.4, "bulk_over_shear_modulus": 4.55, "young_moduli_along_x_y_z_GPa": [67.8, 37.2, 58.9], "linear_compressibilities_along_x_y_z_per_TPa": [2.98, 7.5, 2.69], "longitudinal_sound_speed_km_per_s": 4.15, "transverse_sound_speed_km_per_s": 1.71, "mean_sound_speed_km_per_s": 1.93, "debye_temperature_K": 244, "minimum_lattice_thermal_conductivity_W_per_m_K": 0.75}, "ground_state": {"method": "r²SCAN", "program": "dft", "energy_above_hull_meV_per_atom": 4, "magnetic_order": "none"}, "run_times": {"this_property": ["r²SCAN relaxation in a fixed cell for the elastic constants, 9 runs (46 atoms, 36 k-points): from 20 s (4 steps) to 3.0 min (8 steps) on 16 vCPUs, summing to 13 min."]}}